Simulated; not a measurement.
{"formula": "KCu2F8", "space_group": "I422", "property": "electric field gradients and quadrupole couplings", "method": {"name": "r²SCAN", "program": "dft", "known_error": "In our tests on 74 crystals, none a known magnet or with a U, 83 quadrupole couplings lay typically 10% from the measured ones, but small ones can be far off, and in four salts with nearly degenerate d orbitals Fe's Mössbauer splittings were mostly 1.6 to 3 times too large."}, "notes": ["The gradients are for atoms at rest. Vzz is the tensor's principal value of largest size. A coupling is the size of eQVzz/h, for the isotope's tabulated quadrupole moment Q (Stone, IAEA, INDC(NDS)-0833, 2021).", "The gradients are those of the magnetic state, whose order, uneven filling of the orbitals or slight distortion can give a site a gradient or an asymmetry that the structure's symmetry forbids. Where it makes a site's atoms differ, the largest is given. An NQR line leaves out the hyperfine field of that order, which would split it.", "The remaining notes are on the crystal's structure and ground state.", "Without a U, r²SCAN can turn an insulating oxide or halide with moments into a metal.", "r²SCAN can give a metal moments that are too large, or that the real one lacks, and can choose the wrong order."], "caution": "Some of these results are doubtful; see the notes after them.", "values": {"sites": {"K": {"Vzz_1e21_V_per_m2": -1.57, "asymmetry": 0.0, "isotope": "39K", "quadrupole_coupling_size_MHz": 2.29, "highest_NQR_line_MHz": 1.14}, "Cu": {"Vzz_1e21_V_per_m2": -16.1, "asymmetry": 0.36, "Vzz_axis": "at right angles to c", "isotope": "63Cu", "quadrupole_coupling_size_MHz": 85.8, "highest_NQR_line_MHz": 43.8}, "F": {"Vzz_1e21_V_per_m2": 20.0, "asymmetry": 0.4}}}, "structure": {"cell": {"a": 5.34, "c": 12.289}, "sites": [["K", "2a", 0, 0, 0], ["Cu", "4d", 0, 0.5, 0.25], ["F", "16k", 0.1659, 0.3366, 0.6514]], "relaxed_in": "r²SCAN", "starting_structure": "a calculated one from the Alexandria database"}, "ground_state": {"method": "r²SCAN", "program": "dft", "energy_above_hull_meV_per_atom": 142, "magnetic_order": "ferromagnetic", "kind_of_order_is_decided_in_this_method": false}, "notes_on_the_results": {"notes": ["By Löwdin's projections, Cu's d orbitals hold 8.87 electrons, and dxy + dx²−y² − (dxz + dyz)/2 − dz² is −0.76, with z along the axis of Vzz. These counts move charge from anions to cations, so they compare only between sites with like neighbours, and to about 0.03 electron. A positive imbalance makes Vzz more positive, but uneven p orbitals, which aren't counted, often outweigh it.", "At K and F, a coarser mesh of k-points may change the gradient by up to a quarter, or by 0.04 × 10²¹ V/m² where it is small.", "The remaining notes are on the crystal's structure and ground state.", "The magnetic order is undecided, since the lowest states are too close to rank with confidence.", "The ground state's Fermi level lies about 0.2 eV below a gap of about 1.7 eV, with 1 hole between them for every 11 atoms."]}, "run_times": {"this_property": ["r²SCAN single point with electric field gradients, 2 runs (11 atoms, spin-polarised): 20 s (512 k-points) and 32 s (1,152 k-points) on 16 vCPUs (Intel Xeon).", "r²SCAN single point (11 atoms, 512 k-points, spin-polarised): 30 s on 16 vCPUs (Intel Xeon).", "Together these used 22 vCPU-minutes."]}}